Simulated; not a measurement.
{"defect": "interstitial H", "place": "3.6 Å into the amorphous SiO₂ from interface 2, the N face, (000-1), of Al₀.₂₅Ga₀.₇₅N under SiO₂", "stack": "SiO₂ on the polar faces of Al₀.₂₅Ga₀.₇₅N", "series": ["interstitial H in a stack of SiO₂ on the polar faces of Al₀.₂₅Ga₀.₇₅N, by its depth at interface 2, the N face, (000-1), of Al₀.₂₅Ga₀.₇₅N under SiO₂"], "model": "The clean cell has 266 atoms and is 11.5 × 11.5 Å in the plane. It repeats 12 Å of Al₀.₂₅Ga₀.₇₅N and 13 Å of amorphous SiO₂, with no vacuum. In the plane the Al₀.₂₅Ga₀.₇₅N has r²SCAN's lattice constant of GaN (a = 3.184 Å). About a quarter of each plane's cations are Al, at random, but its band edges are an ordered alloy's. The film is one small, fully bonded network of about 2.3 g/cm³, which stands in for the glass. Interface 1 has nine Ga–O and three Al–O bonds to the film. Interface 2 has seven N–Si and four N–Ga bonds to the film, with four Ga atoms in the film beside it. Both faces' bonding was chosen by counting electrons, to fill every bond and to offset the crystal's polarisation. The cell has one threefold Al atom and three threefold O atoms. The cell began with the bonds of a model of SiO₂ on the polar faces of GaN. That is one of 48 networks that were annealed by switching bonds under a model of springs, with six H atoms on chosen sorts of site. The learned potential PET-MAD relaxed the lowest, and r²SCAN chose among eight for a low energy, a clean gap, a small field in the channel and a usual density. The cell was aged until 47 anneals and pushes with PET-MAD proposed nothing that r²SCAN put 0.01 eV lower. r²SCAN then relaxed its atoms and its period. A real interface has many local structures, and this is only one.", "method": "Plane-wave PAW DFT in our DFT code, with waves that fade out about a cutoff of 510 eV and end at 561, the one k-point (¼, ¼, ¼) and 0.01 eV of Gaussian smearing. The meta-GGA r²SCAN and the screened hybrid HSE06 each relaxed all the atoms, at a fixed lattice. The learned potential PET-MAD, which knows no charge, relaxed 74 starts near this site and proposed 22 forms. Rough neutral single points, and then the relaxed states' orbitals, suggested which charges could be stable with the Fermi level between about -0.8 and 5.3 eV on HSE06's scale below. No charge past ±4 was tried, nor past ±2 in a cell that differs from the clean one only by an O atom or an added H. r²SCAN relaxed the likeliest forms, and some that were built by rule, with the charge +1, 0 or −1. In each charge that it held, it also relaxed any new form among the lowest two that another learned potential found from those forms and 32 or more distortions. That search had two rounds, whose starts and forms are counted together, repeats included. The second had more and other distortions, and handed up to twice as many forms to r²SCAN. HSE06 relaxed the lowest of them and further starts, with the charge +1, 0 or −1. Each charge's lowest state was then solved again, in every functional, with a free spin and a search for lower electronic states. A charge counts only if it stays at the defect. Its periodic images are removed by this study's own solution of Komsa and Pasquarello's model, with a Gaussian charge and a fitted dipole between layers of calculated permittivity, lined up at the far atoms. As a check, HSE06 relaxed each state again in a cell of twice the area, without that search. A layer's band edges are calculated apart, in the same functional on a k-mesh, and lined up by the potential at its inner atoms. They are the bulk material's, and lack a thin layer's confinement, though a monolayer's are those of the lone sheet. A crystal's have r²SCAN's shift from spin–orbit coupling, which nothing else has, and a glass's lie in the tails of its bands. No energy has vibrations or temperature.", "known_errors": "Against 10 measured levels of dangling bonds at Si and SiC under SiO₂, HSE06 was 0.58 eV off on average (28% of the gap). That failed our check, as it did no better between like cases than predicting no change. On Si its +1/0 levels were on average 0.31 eV too low (28%), and its 0/−1 levels 0.13 eV too high (12%). On SiC those of a C adatom over a second-layer C, which may not be the measured centre, were 2.01 eV too high (62%). On the hollow site, which was tried afterwards, its +1/0 level was 0.43 eV too low (13%), and its 0/−1 level 0.92 eV too high (28%). Against 46 measured levels of main-group defects in bulk crystals, placed in the middle of such stacks' channels, HSE06 gave a value for 43, and was 0.13 eV off on average (7% of the gap). That missed our marks, but beat predicting no change between like cases. Against 24 measured levels of transition metals placed likewise, HSE06 was 0.18 eV off on average (13% of the gap). That passed our check. Against 9 measured levels in insulators, which are less surely assigned, HSE06 gave a value for 7, and was 0.54 eV off on average (8% of the insulator's calculated gap), mostly too low. That missed our marks, but beat predicting no change between like cases. Against 36 measured valence offsets at insulators, HSE06 was 0.73 eV off on average (36% of their size), mostly too low. That missed our marks, but beat predicting no change between like cases. HSE06's isotropic hyperfine couplings were a median of 22% from 9 measured ones. That missed our marks, but beat predicting no change between like cases. This stack's HSE06 barrier for holes from Al₀.₂₅Ga₀.₇₅N into amorphous SiO₂, at its (0001) face, is 2.27 eV (70%) under one laboratory's measurement. A 4×4 k-mesh moved r²SCAN's formation energies of seven defects by up to 0.03 eV (about 1%) in a stack on Si that is 12 Å wide, and a Si vacancy's by 0.18 eV (about 5%) in one of 11 Å. The search for forms had one round unless the method says two, and it can miss a lower one, above all in a glass. After one round, a harder search put some charge over 0.1 eV lower in r²SCAN in 18 of 70 random defects, by 0.55 eV on average (19% of those formation energies) and up to 1.3. After two, a third round did so in 8 of 50 others, by 0.47 eV on average (23% of those formation energies) and up to 1.0. A state with fewer than two unpaired electrons had our DFT code's light search for lower electronic states, and its standard one lowered none of 180 such states. In 139 defects, VASP's r²SCAN levels on the same structures differed by 0.02 eV on average (0.8% of the first layer's HSE06 gap).", "notes": ["In HSE06 these atoms have left their sites in the clean stack, by up to 1.6 Å: in charge −1, Ga157. The energies and levels of such a charge include that rearrangement.", "The defect may have further levels in its own layer's wider gap, since a charge whose orbital lies in the bands of Al₀.₂₅Ga₀.₇₅N can't be kept on it here."], "conventions": "Edges, levels and orbitals count from each functional's own valence edge of Al₀.₂₅Ga₀.₇₅N, where that layer comes nearest to the defect. A formation energy has the Fermi level there, and exchanges atoms with H₂ molecules. Atoms keep their numbers in the clean stack. The near atoms' places count from the defect's centre, with z across the layers. Each is at its periodic image nearest that, so a bond may cross the cell's edge. An IAO charge is an atom's charge in our DFT code's intrinsic atomic orbitals. A distortion includes any shift of whole layers against each other, which so small a cell can exaggerate.", "band_edges_eV": {"HSE06": {"Al₀.₂₅Ga₀.₇₅N": {"valence": 0.0, "conduction": 3.72}, "amorphous SiO₂": {"valence": -0.84, "conduction": 6.63}}, "HISS": {"Al₀.₂₅Ga₀.₇₅N": {"valence": 0.0, "conduction": 4.6}, "amorphous SiO₂": {"valence": -1.07, "conduction": 7.47}}, "TASK": {"Al₀.₂₅Ga₀.₇₅N": {"valence": 0.0, "conduction": 3.68}, "amorphous SiO₂": {"valence": -0.69, "conduction": 7.81}}, "r²SCAN": {"Al₀.₂₅Ga₀.₇₅N": {"valence": 0.0, "conduction": 2.9}, "amorphous SiO₂": {"valence": -0.57, "conduction": 5.79}}, "G₀W₀ from HSE06, in the bulk crystal, on HSE06's scale, with no like correction to the defect's levels": {"known_error": "G₀W₀'s edges aren't shown to be better than the hybrids'. It has no vertex terms or vibrations, its gap of Si is 1.41 eV, or 26% over the 1.12 measured at room temperature, and a start from r²SCAN made seven crystals' gaps 6 to 15% narrower.", "Al₀.₂₅Ga₀.₇₅N": {"valence": -0.83, "conduction": 3.65}}}, "lowest held charges as the Fermi level rises through the gap of Al₀.₂₅Ga₀.₇₅N": {"HSE06": ["+1", "−1"], "HISS": ["+1", "−1"], "TASK": ["+1", "−1"], "r²SCAN": ["+1", "−1"]}, "charge_transition_levels": [{"charges": "+1/−1", "eV": {"HSE06": 3.3, "HISS": 3.69, "TASK": 2.69, "r²SCAN": 2.63}, "against Al₀.₂₅Ga₀.₇₅N": {"in the gap": ["HSE06", "HISS", "TASK", "r²SCAN"]}, "in_HSE06": {"both_charges_can_be_the_lowest": true, "mass_weighted_distortion_angstrom_root_u": 15.4, "note": "The two charges differ in their bonds, so the distortion and any relaxation energy include that rebonding, which may have a barrier.", "from the edges of Al₀.₂₅Ga₀.₇₅N, eV": {"over_valence": 3.3, "under_conduction": 0.42}, "from the edges of amorphous SiO₂, eV": {"over_valence": 4.15, "under_conduction": 3.32}, "eV in a cell of twice the area": 3.33}}], "charge_states": [{"charge": "+1", "formation_energy_eV": {"HSE06": -2.99, "HISS": -3.4, "r²SCAN": -2.34}, "in_HSE06": {"net_spin_moment_mu_B": 0, "atoms": [{"atom": "H267", "bonds_angstrom": {"O158": 0.982}, "iao_charge": 0.41}], "new_bonds_angstrom": {"O158–H267": 0.98}, "largest_move_of_a_host_atom_angstrom": {"within 5 Å": 0.26, "beyond": 0.13}, "included_correction_for_periodic_images_eV": 0.15, "near_atoms_angstrom": {"H267": [0.0, 0.0, 0.0], "O158": [0.33, 0.57, 0.73], "O236": [-0.78, -0.72, -1.4], "Si186": [-0.41, 2.01, 1.2], "Ga157": [0.87, -0.3, 2.34], "Si190": [-0.33, 0.44, -2.52], "Si183": [-2.03, -1.52, -0.65], "O231": [1.18, 0.84, -2.19], "O249": [-1.61, -1.94, 0.86], "O160": [0.88, -1.99, 1.81], "O244": [-1.29, 2.58, 0.03], "O213": [-1.46, 1.33, 2.28], "O234": [-1.24, 1.77, -2.39], "O212": [-3.2, -0.42, -0.57], "O159": [2.57, 0.27, 2.23], "O171": [0.79, 2.73, 1.96], "O217": [3.35, 0.11, -1.1]}}, "change of HSE06's formation energy in a cell of twice the area, eV": 0.03, "higher_forms_without_the_electronic_search": {"r²SCAN": [{"eV_higher": 0.17, "net_spin_moment_mu_B": 0, "new_bonds_angstrom": {"O160–H267": 1.04}}]}}, {"charge": "−1", "formation_energy_eV": {"HSE06": 3.61, "HISS": 3.97, "r²SCAN": 2.91}, "in_HSE06": {"net_spin_moment_mu_B": 0, "atoms": [{"atom": "H267", "bonds_angstrom": {"Ga157": 1.536}, "iao_charge": -0.17}, {"atom": "N12", "bonds_angstrom": {"Ga24": 1.832, "Ga17": 1.836, "Ga19": 1.836}, "bond_angles_degrees": [115.7, 116.6, 118.0], "iao_charge": -0.92, "iao_charge_in_the_clean_stack": -0.86}, {"atom": "Ga157", "bonds_angstrom": {"H267": 1.536, "O158": 1.816, "O159": 1.869, "O160": 1.87}, "bond_angles_degrees": [92.6, 100.2, 106.5, 113.9, 116.7, 124.7], "iao_charge": 0.91, "iao_charge_in_the_clean_stack": 1.11}], "new_bonds_angstrom": {"Ga157–H267": 1.54}, "broken_bonds_angstrom": {"N12–Ga157": 4.02}, "largest_move_of_a_host_atom_angstrom": {"within 5 Å": 1.59, "beyond": 0.42}, "localised_orbitals": [{"eV": 0.49, "spin": "both", "filling": 1.0, "share_on_the_near_atoms": 0.85, "largest_shares": {"H267": 0.42, "O160": 0.17, "Ga157": 0.08, "O159": 0.07}}], "included_correction_for_periodic_images_eV": 0.05, "near_atoms_angstrom": {"O158": [0.26, 0.63, 0.41], "Ga157": [1.4, -0.72, 0.8], "O236": [-0.78, -0.96, -1.61], "Si186": [-0.32, 1.85, 1.24], "H267": [1.81, -1.63, -0.37], "Si190": [-0.27, 0.36, -2.43], "Si183": [-1.94, -1.56, -0.63], "O249": [-1.54, -2.0, 0.87], "O231": [1.3, 0.65, -2.26], "O160": [0.82, -1.84, 2.17], "O234": [-1.09, 1.73, -2.17], "O244": [-1.33, 2.67, 0.26], "O213": [-1.39, 1.24, 2.36], "O212": [-3.05, -0.4, -0.53], "O159": [2.6, 0.18, 1.92], "O171": [0.8, 2.72, 2.03], "O217": [3.52, 0.22, -1.13], "N12": [0.22, -0.22, 4.61], "Ga17": [-1.06, 1.04, 5.01], "Ga24": [-0.25, -1.97, 4.85], "Ga19": [1.95, 0.27, 4.96]}}, "change of HSE06's formation energy in a cell of twice the area, eV": 0.08, "higher_forms_without_the_electronic_search": {"r²SCAN": [{"eV_higher": 0.41, "net_spin_moment_mu_B": 0, "new_bonds_angstrom": {"N11–Al56": 2.2, "Si206–H267": 1.47}, "broken_bonds_angstrom": {"N11–Si206": 3.36}}, {"eV_higher": 0.51, "net_spin_moment_mu_B": 0, "new_bonds_angstrom": {"N5–Al50": 2.33, "Si209–H267": 1.47}, "broken_bonds_angstrom": {"N5–Si209": 3.59}}, {"eV_higher": 0.66, "net_spin_moment_mu_B": 0, "new_bonds_angstrom": {"N6–Al51": 2.19, "Si179–H267": 1.43}, "broken_bonds_angstrom": {"N6–Si179": 3.36}}, {"eV_higher": 1.89, "net_spin_moment_mu_B": 0, "new_bonds_angstrom": {"Si183–H267": 1.49}}]}}], "charges_tried_and_not_held": {"HSE06": {"0": "the charge or a change of bonds went elsewhere in the stack"}, "r²SCAN": {"0": "the charge or a change of bonds went elsewhere in the stack"}}, "agreement_of_the_functionals": {"formation_energies_of_one_sign": "2 of 2"}, "run_times": ["r²SCAN relaxation in our DFT code (266 atoms): 43 s on 16 vCPUs (AMD EPYC).", "search of the defect's forms with the learned potential PET-MAD, 2 runs (267 atoms): 686 to 699 s each on 16 vCPUs (AMD EPYC).", "r²SCAN single point with a search for lower states in our DFT code (266 atoms): 146 s on 16 vCPUs (AMD EPYC).", "r²SCAN rough single points on the proposed forms in our DFT code, 3 runs (267 atoms): 69 to 135 s each on 16 vCPUs (AMD EPYC, Intel Xeon).", "r²SCAN relaxation in our DFT code, 19 runs (266 to 267 atoms): 11 to 37 s each on one H100.", "relaxations with a learned potential, and not DFT, 4 runs (267 atoms): 7 to 11 s each on one shared H100.", "r²SCAN single point with a search for lower states in our DFT code, 2 runs (267 atoms): 13 s each on one H100.", "HSE06 relaxation in our DFT code, 6 runs (266 to 533 atoms): 19 to 41 s each on one H100.", "HSE06 single point with a search for lower states in our DFT code (266 atoms): 35 s on one H200.", "HSE06 single point with a search for lower states in our DFT code, 2 runs (267 atoms): 37 to 38 s each on one H100.", "HISS single point with a search for lower states in our DFT code, 3 runs (266 to 267 atoms): 53 to 74 s each on one H100.", "TASK single point with a search for lower states in our DFT code, 2 runs (267 atoms): 13 s each on one H100.", "TASK single point with a search for lower states in our DFT code (266 atoms): 122 s on 16 vCPUs (AMD EPYC).", "HSE06 relaxation in our DFT code (532 atoms): 41 s on one H200."]}